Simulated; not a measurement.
{"formula": "CrNi5Cu2", "space_group": "I4/mmm", "property": "relaxed structure and formation energy", "method": {"name": "r²SCAN", "program": "dft", "known_error": "On magnetic metals in our tests, it missed measured formation enthalpies by 0.08 eV per atom and volumes by 2% on average. Its competing phases and elements may have used any of our builds. Put on one zero, their energies agreed within 0.13 meV per atom in nine of ten, but about one magnetic run in fifty ended in another state."}, "notes": ["A learned potential took the relaxation's first steps, and DFT finished it. No distortion of lower symmetry was looked for, except any that an order of spins or orbitals brings, so the crystal may be unstable against one.", "The hull is built from a list of measured and predicted phases of these elements, in the same method. Most of those were relaxed by a learned potential and then loosely by DFT, which in a few left the potential's cell as it was.", "In our tests the cohesive energies of 22 transition metals missed by 0.4 eV per atom on average, and a compound carries its elements' errors in proportion.", "The states at the Fermi level are averaged over about 0.1 eV.", "A label such as Ni1 counts that element's sites, in the structure's order.", "The formation energy is relative to antiferromagnetic bcc Cr, ferromagnetic fcc Ni and fcc Cu.", "Our list of phases has no other structure of this formula, so none was compared.", "r²SCAN puts the magnetic metals Cr, Fe and Co too low in energy beside many of their compounds, so one that has been made can seem unstable, most of all where that element is among its competing phases. In our tests, the formation energies of CoSb, Co₂P, Zr₂Co, HfCo₂, FeGe, FeSi and Cr₃Si lay about 0.1 to 0.2 eV per atom above measured ones, but those of Pt's alloys with Cr or Fe (CrPt₃, FePt, FePt₃ and Fe₃Pt) lay about as far below.", "r²SCAN can give a metal moments that are too large, or that the real one lacks, and can choose the wrong order."], "values": {"formation_energy_eV_per_atom": 0.038, "energy_above_hull_meV_per_atom": 38, "cohesive_energy_eV_per_atom": 4.28, "band_gap_eV": 0.0, "states_at_fermi_level_per_eV_per_atom": 0.68, "unenhanced_sommerfeld_coefficient_mJ_per_K2_per_mol_of_atoms": 1.61, "density_g_per_cm3": 8.96, "volume_Å3_per_atom": 10.95, "magnetic_order": "ferromagnetic", "kind_of_order_is_decided_in_this_method": true, "net_moment_μB_per_formula_unit": 4.31, "dimensions_of_bonding": 3, "is_polar": false, "nearest_neighbours_Å": {"Cr–Ni": 2.47, "Ni–Ni": 2.47, "Ni–Cu": 2.49}, "neighbours": {"Cr": "12 Ni (8 at 2.47 and 4 at 2.50 Å) [cuboctahedron]", "Ni1": "8 Ni at 2.47 Å and 4 Cr at 2.50 Å [cuboctahedron]", "Ni2": "2 Cr at 2.47 Å, 6 Ni (2 at 2.47 and 4 at 2.50 Å) and 4 Cu (2 at 2.49 and 2 at 2.51 Å) [cuboctahedron]", "Cu": "8 Ni (4 at 2.49 and 4 at 2.51 Å) and 4 Cu at 2.50 Å [cuboctahedron]"}, "shortest_distances_of_other_pairs_Å": {"Cr–Cu": 3.51, "Cr–Cr": 3.54}, "lowest_mixture_of_other_formulas": [{"formula": "Ni", "share_of_atoms": 0.625}, {"formula": "Cu", "share_of_atoms": 0.25}, {"formula": "Cr", "share_of_atoms": 0.125}], "energy_above_that_mixture_meV_per_atom": 38}, "structure": {"cell": {"a": 3.538, "c": 13.996}, "sites": [["Cr", "2a", 0, 0, 0], ["Ni", "2b", 0, 0, 0.5], ["Ni", "8g", 0, 0.5, 0.1237], ["Cu", "4e", 0, 0, 0.2508]], "relaxed_in": "r²SCAN", "before_relaxation": {"source": "a calculated one from the Alexandria database", "space_group": "I4/mmm", "cell": {"a": 3.565, "c": 14.092}, "sites": [["Cr", "2a", 0, 0, 0], ["Ni", "2b", 0, 0, 0.5], ["Ni", "8g", 0, 0.5, 0.1217], ["Cu", "4e", 0, 0, 0.251]]}}, "run_times": {"relaxation_and_ground_state": ["The learned potential PET-OMat, first guess at the structure, which DFT may not use (8 atoms): 11 s on 4 vCPUs (AMD EPYC).", "r²SCAN single point, 9 runs: from 9 s (8 atoms, 400 k-points, light settings) to 41 s (16 atoms, 196 k-points, spin-polarised, light settings) on 4 vCPUs (AMD EPYC), summing to 2.7 min.", "r²SCAN single point, 5 runs (spin-polarised): from 16 s (16 atoms, 200 k-points, light settings) to 84 s (32 atoms, 128 k-points, light settings) on 16 vCPUs (AMD EPYC), summing to 3.8 min.", "r²SCAN relaxation, 2 runs (spin-polarised): 13 s (8 atoms, 512 k-points, 6 steps) and 26 s (16 atoms, 216 k-points, 4 steps) on 16 vCPUs (AMD EPYC).", "r²SCAN single point with band energies (8 atoms, 1,125 k-points, bands at 223 k-points, spin-polarised): 18 s on 16 vCPUs (AMD EPYC).", "Together these used 88 vCPU-minutes."]}}